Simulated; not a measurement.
{"formula": "AmReH9", "space_group": "P6_3/mmc", "property": "magnetic ground state among collinear orders", "method": {"name": "r²SCAN", "program": "dft", "known_error": "On compounds of Ce, Yb and the actinides in our tests, it told rightly whether a magnet has a net moment or is an antiferromagnet in 29 of 41, and gave moments to 30 of 43 that have no magnetic order."}, "notes": ["The moments are spins alone, and a site's is that within a sphere whose radius is about 0.4 of its atom's shortest bond.", "The values with spin–orbit coupling rest on a further run, with no atom moved and the spins started along c. All the others leave it out.", "Nearly all the compounds of Am from which the hull is built are copies of like elements' compounds, so a missing competing phase is likelier than usual.", "A partly filled 5f shell has several states in r²SCAN, and a calculation can end in one that is up to 0.1 eV per atom above the lowest, with another gap and another ranking of the magnetic orders. In our tests against measurement, r²SCAN bound trivalent americium too weakly, by about 0.8 eV for each Am atom, and tetravalent by 0.4. So it can make americium divalent where it really isn't.", "The moments on americium are the spins alone, without the orbital moment. In trivalent americium, the usual kind, the orbital moment cancels the spin, so americium may really have no moment.", "r²SCAN puts the filled 5f levels of americium too high and the empty ones too low, so the real gap may be much wider than r²SCAN's.", "With spin–orbit coupling a gap in r²SCAN is usually too narrow, so it needn't be nearer the real one than the gap without."], "caution": "Some of these results are doubtful; see the notes after them.", "values": {"magnetic_order": "ferromagnetic", "kind_of_order_is_decided_in_this_method": false, "net_moment_μB_per_formula_unit": 7.0, "magnetisation_T": 0.87, "site_moments_μB": {"Am": 6.25, "Re": 0.05}, "with_spin_orbit": {"sizes_of_spin_moments_μB": {"Am": 6.06}, "net_spin_moment_μB_per_formula_unit": 6.86}, "without_it_on_the_same_k_points": {"sizes_of_spin_moments_μB": {"Am": 6.25}, "net_spin_moment_μB_per_formula_unit": 7.0}, "list_of_orders": [{"order": "spins opposed in all of the Am–Am pairs at 4.52 Å and none at 4.91 Å", "energy_meV_per_magnetic_atom": -0.1}, {"order": "parallel spins", "energy_meV_per_magnetic_atom": 0}, {"order": "spins opposed in half of the Am–Am pairs at 4.52 Å and none at 4.91 Å", "energy_meV_per_magnetic_atom": 0.0}, {"order": "spins opposed in none of the Am–Am pairs at 4.52 Å and 2/3 at 4.91 Å", "energy_meV_per_magnetic_atom": 1.0}]}, "structure": {"cell": {"a": 4.905, "c": 9.033}, "sites": [["Am", "2a", 0, 0, 0], ["Re", "2c", "1/3", "2/3", 0.25], ["H", "6h", 0.1377, 0.2754, 0.25], ["H", "12k", 0.4758, 0.9516, 0.1171]], "relaxed_in": "r²SCAN", "starting_structure": "a guess, made by putting other elements into another crystal's structure, with its cell estimated from like compounds, by learned potentials and a fit to DFT's volumes"}, "ground_state": {"method": "r²SCAN", "program": "dft", "energy_above_hull_meV_per_atom": 0}, "notes_on_the_results": {"notes": ["By their coarse meshes of k-points, the list's energies can be several meV off.", "The magnetic order is undecided, since the lowest states are too close to rank with confidence. One of them has opposed spins and no net moment, and the values are for another.", "This is the lowest state found from six collinear starts. The list's distances and energies, per Am, are from rougher runs with fewer k-points, on the structure relaxed from parallel spins. With the full k-points, and relaxed only where that promised a gain, the best other state lies 0.1 meV per Am higher. The gap depends on the order: in r²SCAN and on the same k-points, another state, with opposed spins and no net moment, has a gap that is 0.33 eV wider. In the rougher runs, an opposed order at +2.9 meV per Am has a gap in r²SCAN that is 0.39 eV wider than parallel spins'. The list leaves out further states, from +2.0 up."]}}